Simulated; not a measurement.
{"formula": "Zr3Ga3Al", "space_group": "C2/m", "property": "optical response and colour of a metal", "method": {"name": "r²SCAN", "program": "dft", "known_error": "In our tests on 21 metals, its reflectance near 633 nm missed the measured one by 4 percentage points in the median, but by 19 to 28 in copper, TiN and AuAl₂, and in an earlier test by 38 in VN."}, "notes": ["The spectrum is that of independent particles, without local fields or spin–orbit coupling. The free electrons' damping isn't calculated, but taken as 0.1 eV. The transitions between bands are smeared by 0.1 eV, and their lifetimes, which would smooth peaks and dips, are left out.", "A reflectance is a flat surface's at normal incidence, and the colour is that of its mirror reflection in daylight. They and ε are means over polarisations. The film is free-standing and has that mean ε, and the sunlight is AM1.5G. The sphere is far smaller than the wavelength, and a value for a range is a mean over photon energy.", "The lowest plasmon is taken as the first energy at which ε₁ rises through zero with an ε₂ under 2, or under 5 if that zero is sharp. The strongest peak of energy loss can lie far higher. Over 8 eV ε₁ often grazes zero, so the plasmon can be many eV wide, and another zero could have counted. Its energy hasn't been tested against measurement."], "values": {"unscreened_plasma_energy_of_free_electrons_eV": 2.42, "least_unscreened_plasma_energy_over_polarisations_eV": 2.16, "polarisation_of_plasmon_and_onset": "in the direction in which the crystal conducts best", "lowest_plasmon_eV": 15.95, "interband_onset_eV": null, "reflectance_percent": {"450 nm": 45, "550 nm": 47, "633 nm": 48, "650 nm": 49}, "permittivity_at_633_nm": {"ε1": 3.9, "ε2": 18}, "interband_ε2": {"0.5 eV": 78, "0.75 eV": 40, "1 eV": 24, "1.25 eV": 22, "1.5 eV": 22, "2 eV": 18, "3 eV": 15, "5 eV": 11}, "colour_CIELAB": {"L*": 74, "a*": 0, "b*": 2, "C*": 2}, "sunlight_absorbed_by_an_opaque_piece_percent": 47, "daylight_through_a_10_nm_film_percent": 26, "width_of_hyperbolic_range_eV": 0.0, "absorption_of_a_small_sphere_in_water_um2_per_um3": {"400 to 700 nm": 14, "700 to 1350 nm": 5.9}, "mean_interband_ε2_from_800_to_2500_nm": 33}, "structure": {"cell": {"a": 10.323, "b": 3.971, "c": 13.409, "beta": 108.95}, "sites": [["Zr", "4i", 0.0112, 0, 0.3736], ["Zr", "4i", 0.1104, 0, 0.9247], ["Zr", "4i", 0.2402, 0, 0.2264], ["Ga", "4i", 0.3716, 0, 0.4575], ["Ga", "4i", 0.3859, 0, 0.9249], ["Ga", "4i", 0.4869, 0, 0.7772], ["Al", "4i", 0.2709, 0, 0.6175]], "relaxed_in": "r²SCAN", "starting_structure": "a calculated one from the Alexandria database"}, "ground_state": {"method": "r²SCAN", "program": "dft", "energy_above_hull_meV_per_atom": 15, "magnetic_order": "none"}, "notes_on_the_results": {"notes": ["The free electrons' plasma energy is 2.42 eV (2.7 along c, 2.4 perpendicular to the bc plane and 2.2 along b). The plasmon is given for light polarised in the direction in which the crystal conducts best. That polarisation's ε₁ first rises through zero at 1.26 eV, but with an ε₂ of 17 that is too damped to count as a plasmon. The lowest zero that is sharp, or has little loss, is the plasmon at 15.95 eV.", "For light polarised in the direction in which the crystal conducts best, the ε₂ of the transitions between bands is already over 1 at 0.3 eV, the lowest energy that is looked at, so no onset is given. A clear window, in which it stays under 1 just above the plasmon, is looked for only where the plasmon lies under 5 eV.", "At 633 nm, depending on the polarisation, the reflectance runs from 43 to 52%, a contrast of 9 points.", "The absorption of a small sphere of it in water has no strong, clear peak between 0.5 and 5 eV, but rises to 43 μm² per μm³ by 5 eV. The sphere's plasmon needs ε₁ near −3.5 and a small ε₂.", "From 0.3 eV, the lowest energy that is looked at, to 1.27 eV, ε₁ is negative for one polarisation and positive for another, and that is the widest of several such stretches. But to count as hyperbolic it has to be larger in size than ε₂ in both, and no such range is 0.05 eV wide. Within that stretch it comes nearest at 1.11 eV, where ε is −5.5 + 17i nearly perpendicular to the ab plane and 7.7 + 24i along b."]}, "run_times": {"this_property": ["r²SCAN single point with independent-particle optics (14 atoms, 288 k-points, 144-point k-mesh for the optics, 185 bands, k·p interpolation between the k-points): 60 s on 16 vCPUs (AMD EPYC)."]}}